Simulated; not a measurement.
{"formula": "YCuGa", "space_group": "P6_3/mmc", "property": "electric field gradients and quadrupole couplings", "method": {"name": "r²SCAN", "program": "dft", "known_error": "In our tests on 74 crystals, 83 quadrupole couplings of various elements lay typically 10% from the measured ones, and within 25% four times in five, though small ones can be far off."}, "notes": ["The gradients are for atoms at rest. Vzz is the tensor's principal value of largest size. A coupling is the size of eQVzz/h, for the isotope's tabulated quadrupole moment Q (Stone, IAEA, INDC(NDS)-0833, 2021)."], "caution": "Some of these results are doubtful; see the notes after them.", "structure": {"cell": {"a": 4.32, "c": 7.104}, "sites": [["Y", "2a", 0, 0, 0], ["Cu", "2c", "1/3", "2/3", 0.25], ["Ga", "2d", "1/3", "2/3", 0.75]], "relaxed_in": "r²SCAN", "starting_structure": "a calculated one from the Open Quantum Materials Database"}, "values": {"sites": {"Y": {"Vzz_1e21_V_per_m2": -1.69, "asymmetry": 0.0}, "Cu": {"Vzz_1e21_V_per_m2": 6.29, "asymmetry": 0.0, "Vzz_axis": "along c", "isotope": "63Cu", "quadrupole_coupling_size_MHz": 33.5, "highest_NQR_line_MHz": 16.7}, "Ga": {"Vzz_1e21_V_per_m2": 11.8, "asymmetry": 0.0, "isotope": "69Ga", "quadrupole_coupling_size_MHz": 48.8, "highest_NQR_line_MHz": 24.4}}}, "ground_state": {"method": "r²SCAN", "program": "dft", "energy_above_hull_meV_per_atom": 21, "magnetic_order": "none"}, "notes_on_the_results": {"notes": ["By Löwdin's projections, Cu's d orbitals hold 9.67 electrons, and dxy + dx²−y² − (dxz + dyz)/2 − dz² is −0.03, with z along the axis of Vzz. These counts move charge from anions to cations, so they compare only between sites with like neighbours, and to about 0.03 electron. A positive imbalance makes Vzz more positive, but uneven p orbitals, which aren't counted, often outweigh it.", "At Y and Ga, a coarser mesh of k-points may change the gradient by up to a quarter, or by 0.04 × 10²¹ V/m² where it is small.", "The remaining notes are on the crystal's structure and ground state.", "The crystal lies 21 meV per atom above another structure of this formula, one from Alexandria in space group Pnma."]}, "run_times": {"this_property": ["r²SCAN single point with electric field gradients (6 atoms, 4,332 k-points): 18 s on 16 vCPUs (Intel Xeon).", "r²SCAN single point with electric field gradients (6 atoms, 2,025 k-points): 32 s on 4 vCPUs (Intel Xeon).", "r²SCAN single point (6 atoms, 1,008 k-points): 27 s on 4 vCPUs (Intel Xeon).", "Together these used 8.7 vCPU-minutes."]}}